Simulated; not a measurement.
{"formula": "La2O3", "space_group": "Ia-3", "property": "point defect", "of": {"defect": "interstitial O"}, "method": {"name": "DD-RSH-CAM supercell at one k-point, with the atoms relaxed from where r²SCAN left them after a search in PBEsol, and corrected for its size, with r²SCAN's changes of energy in a larger supercell of 160 atoms", "program": "VASP 6.6.1, with our DFT code for the band gap and the permittivities, and pydefect 0.10.1 for the correction", "known_error": "This sort of defect wasn't checked systematically, but donors' levels deeper than 0.1 eV were 0.4 eV from measured ones on average, and anion vacancies' 0.2 eV; those tests had no larger supercell and no relaxation in the hybrid."}, "notes": ["Each charge's spin was chosen in PBEsol, at a k-point that splits degenerate levels, so a higher one may be the true one. Only its likeliest places were calculated, so a lower one may have been missed. Only the nearest neighbours are listed, so longer bonds may be left out.", "The remaining notes are on the crystal's structure and ground state.", "The gap in r²SCAN is typically 20 to 30% too narrow, by our tests."], "caution": "Some of these results are doubtful; see the notes after them.", "structure": {"cell": {"a": 11.379}, "sites": [["La", "8a", 0, 0, 0], ["La", "24d", 0.2789, 0, 0.25], ["O", "48e", 0.102, 0.1393, 0.6285]], "relaxed_in": "r²SCAN", "starting_structure": "a calculated one from the Materials Project"}, "values": {"host_band_gap_eV": 6.22, "stable_charges": [2, 1, 0, -2], "transition_levels": [{"charges": "+2/+1", "above_valence_band_eV": 1.18, "below_conduction_band_eV": 5.03}, {"charges": "+1/0", "above_valence_band_eV": 1.41, "below_conduction_band_eV": 4.8}, {"charges": "0/-2", "above_valence_band_eV": 2.6, "below_conduction_band_eV": 3.62}]}, "ground_state": {"method": "r²SCAN", "program": "our DFT code", "energy_above_hull_meV_per_atom": 0, "magnetic_order": "none"}, "notes_on_the_results": {"notes": ["Charges from +2 to −2 were calculated, in a supercell of 80 atoms whose images lie 11.4 Å apart. There, at one mean-value k-point, away from Γ, VASP relaxed 21 defect structures with PBEsol, and then, with r²SCAN, the best at each charge that the defect held. A relaxation stops, often at its first step in the second functional, once it is predicted to gain under 4 meV more in the first or 8 meV in the second, and that gain is counted. One that runs out of steps may have up to 50 meV left. The size correction (after Kumagai and Oba) uses a static permittivity of 17.3.", "VASP then relaxed the perfect cell and five of the defect's structures in DD-RSH-CAM, on the same lattice. The perfect cell's atoms moved by up to 0.01 Å, which gained 0.02 eV, and the defect's structures were given the same moves beforehand. The valence-band top is the perfect cell's highest level, moved by r²SCAN's step from its k-point to the true top. The gap of 6.22 eV is DD-RSH-CAM's by our DFT code on r²SCAN's structure, plus the 0.03 eV by which relaxing widened it at the cell's k-point. DD-RSH-CAM's share of exact exchange falls from 100% at short range to 25% at long range, which is the inverse of the crystal's electronic permittivity, and is half way between at 0.4 Å.", "With r²SCAN, VASP also relaxed the states that are stable or nearly so in a larger supercell, of 160 atoms whose images lie 16.1 Å apart, and corrected them likewise. That changed their energies by +0.02 eV at +2, 0.00 eV at +1, −0.01 eV at 0, −0.04 eV at −1 and −0.06 eV at −2. DD-RSH-CAM wasn't run in that cell, and its energies at those charges are given the same changes.", "As the Fermi level rises through the gap, the defect's charge goes from +2 to +1, then 0, then −2. (+2/+1) lies 1.18 eV above the valence-band top and 5.03 eV below the conduction-band bottom. (+1/0) lies 1.41 eV above the valence-band top and 4.80 eV below the conduction-band bottom. (0/−2) lies 2.60 eV above the valence-band top and 3.62 eV below the conduction-band bottom. It takes more than one electron at once (negative U), and there the charge −1 lies 0.35 eV higher.", "Counting from the valence-band top, the study from r²SCAN's energies, in HSE06's gap of 4.9 eV, has (+2/+1) at 0.08 eV; (+1/0) at 0.38 eV; (0/−2) at 1.48 eV. That puts (+2/+1) 4.84 eV, (+1/0) 4.55 eV and (0/−2) 3.44 eV below HSE06's conduction-band bottom.", "At a charge of −2, it has 4 La at 2.33 to 2.38 Å and 6 O at 2.81 to 2.84 Å. At a charge of 0, it has 1 O at 1.44 Å. At a charge of +1, with one unpaired electron and 94% of the atoms' spin on two O, it has 1 O at 1.30 Å, and one O atom has moved 0.8 Å away from it. At a charge of +2, it has 2 O at 1.42 Å.", "The defect's own relaxation in DD-RSH-CAM gained 0.27 eV at +2, 0.36 eV at +1, 0.08 eV at 0, 0.06 eV at −1 and 0.04 eV at −2.", "The following capture's numbers are only for information, and aren't settled, since one of its two states isn't counted as stable. At a charge of 0 the defect can capture an electron from the conduction-band bottom, which frees 3.27 eV. Its luminescence isn't settled, since with the atoms held the charge of −1 didn't stay on the defect, so these numbers are only for information. The atoms then rearrange, by 15.1 amu^½ Å in mass-weighted distance, and give 3.34 eV to phonons, which is more than that, so it gives off no light. Of that relaxation, 0.15 eV is the correction for the cell's size, mostly for the ions' polarisation beyond it. The motion and its forces are only those within the cell. An atom moves by 1.5 Å or more, so that distance is too long if a like site lies nearer. By the forces that set off that motion, the phonons' mean energy is 14 meV, and so the Huang–Rhys factor is 241. The two states' parabolas cross 0.00 eV up, which is the classical barrier to capture without light. Any error in DD-RSH-CAM's gap passes into these energies. This capture is at the level (0/−1), 2.95 eV above the valence-band top and 3.27 eV below the conduction-band bottom. That isn't among the levels above, since the state at a charge of −1 misses being stable by 0.35 eV where it comes nearest. In that state, with one unpaired electron and 81% of the atoms' spin on one O, it has 4 La at 2.48 to 2.64 Å and 6 O at 2.60 to 2.82 Å.", "Much of the conduction-band bottom lies on La, whose 4f levels r²SCAN misplaces, so the defect's levels are less sure than usual.", "The charge +1 is stable by only 0.11 eV, which is within this method's error, so it may not be stable at all. In the study in r²SCAN, the last hole at a charge of +2 and +1 is bound hardly more deeply, if at all, than one that traps itself in the perfect crystal, which gains 0.38 eV with its self-interaction avoided. So it may belong or pass to the host, and those charges may not be stable. In our tests on nine oxides of Zn, Cd or main-group metals, DD-RSH-CAM's gap was always wider than the measured one, by 0.7 eV on average. So this gap may be too wide, and levels may lie nearer one edge or both than is given.", "Another form of this crystal is 3 meV per atom lower, so this one may be unstable to a distortion that this supercell can't hold."]}, "run_times": {"this_property": ["Our DFT code, r²SCAN DFPT permittivity and Born charges with their ground state (40 atoms, 3×3×3 k-mesh, further k-points of its own for the field's response): 28 s on 16 vCPUs (AMD EPYC).", "Our DFT code, RPA@r²SCAN dielectric matrix at one q-point with its ground state (40 atoms, 1 k-point, 3,073 empty bands, 100 eV screening cutoff): 2.3 min on 16 vCPUs (AMD EPYC).", "Our DFT code, DD-RSH-CAM single point (40 atoms, 2×2×2 k-mesh): 1.8 min on 16 vCPUs (AMD EPYC).", "Our DFT code, DD-RSH-CAM's screened stand-in single point with band energies (40 atoms, 2×2×2 k-mesh, bands at 2 k-points): 3.0 min on 16 vCPUs (AMD EPYC).", "Our DFT code, r²SCAN single point (40 atoms, 3×3×3 k-mesh): 14 s on 4 vCPUs (AMD EPYC).", "Our DFT code, HSE06 single point with band energies (40 atoms, 2×2×2 k-mesh, bands at 2 k-points): 3.7 min on 16 vCPUs (AMD EPYC).", "Our DFT code, r²SCAN single point with band energies (40 atoms, 3×3×3 k-mesh, bands at 4 k-points): 11 s on 16 vCPUs (AMD EPYC).", "Our DFT code, r²SCAN DFPT Γ-point phonons, permittivity and Born charges with their ground state (40 atoms, 3×3×3 k-mesh, further k-points of its own for the field's response): 2.3 min on 16 vCPUs (AMD EPYC).", "pydefect, finite-size charge corrections, 28 runs: 2 to 3 s each on 4 vCPUs, summing to 65 s.", "Its runs, timed or not, include those on the perfect crystal, and the semilocal search for the defect's structures."]}}